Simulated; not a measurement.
{"formula": "Ba8RhIn2", "space_group": "C2/m", "property": "plasma frequency and Fermi velocity", "method": {"name": "r²SCAN", "program": "The DFT code and BoltzTraP2 26.3.1", "known_error": "In our tests on 28 metals, its plasma frequencies missed the measured ones by 13% in the median and were mostly too high, most of all in the magnets Fe and FeSn, at 1.7 and 2.6 times the measured."}, "notes": ["BoltzTraP2 interpolated the bands from 352 irreducible k-points. The sums over the Fermi surface are at 300 K, without spin–orbit coupling. The plasma frequency is Drude's, unscreened. All electrons are taken to have one mean free path λ, which isn't calculated. Correlations that make electrons heavier are left out.", "These are the figures of the magnetic order that is given, and can change much with that order.", "The remaining notes are on the crystal's structure and ground state.", "r²SCAN can give a metal moments that are too large, or that the real one lacks, and can choose the wrong order."], "values": {"plasma_frequency_eV": 1.37, "rms_fermi_velocity_1e5_m_per_s": 2.04, "resistivity_times_mean_free_path_1e-16_ohm_m2": 60.0, "lowest_plasma_frequency_eV": 0.99, "highest_plasma_frequency_eV": 1.62, "resistivity_times_mean_free_path_along_best_axis_1e-16_ohm_m2": 44.9, "resistivity_times_mean_free_path_along_worst_axis_1e-16_ohm_m2": 104, "spin_polarisation_of_current_percent": 32}, "structure": {"cell": {"a": 20.569, "b": 6.159, "c": 7.965, "beta": 110.2}, "sites": [["Ba", "4i", 0.0951, 0, 0.3889], ["Ba", "4i", 0.1466, 0, 0.9364], ["Ba", "4i", 0.288, 0, 0.721], ["Ba", "4i", 0.4804, 0, 0.2127], ["Rh", "2a", 0, 0, 0], ["In", "4i", 0.321, 0, 0.3054]], "relaxed_in": "r²SCAN", "starting_structure": "a calculated one from the Alexandria database"}, "ground_state": {"method": "r²SCAN", "program": "dft", "energy_above_hull_meV_per_atom": 57, "magnetic_order": "ferromagnetic"}, "notes_on_the_results": {"notes": ["The plasma frequency is 1.62 eV along b, 1.42 at 12° from a and 0.99 at 12° from the normal to the ab plane, with a root mean square of 1.37.", "The resistivity times λ is 44.9 × 10⁻¹⁶ Ω m² along b, 55.5 at 13° from a and 104 at 13° from the normal to the ab plane, with a harmonic mean of 60.0.", "The mean plasma frequency is 1.11 eV for the majority spin and 0.80 eV for the minority spin, which add in squares. In these sums the two spins have 0.29 and 0.45 states per eV and atom, with root-mean-square velocities of 2.66 and 1.53 × 10⁵ m/s. With one relaxation time, the current's spin polarisation is 32%, in favour of the majority spin."]}, "run_times": {"this_property": ["r²SCAN single point with band energies, 5 runs (11 atoms, 200 k-points, spin-polarised): from 55 s (bands at 320 k-points) to 1.7 min (bands at 352 k-points) on 16 vCPUs, summing to 6.8 min.", "BoltzTraP2, band interpolation and Boltzmann transport, 3 runs (11 atoms, 15 bands): from 3 s (58 irreducible k-points) to 4 s (352 irreducible k-points) on 4 vCPUs (AMD EPYC), summing to 11 s.", "Together these used 1.8 vCPU-hours."]}}